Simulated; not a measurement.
{"formula": "YCrO4", "space_group": "I4_1/amd", "property": "the elastic constants, and the bulk, shear and Young's moduli", "method": {"name": "small strains, starting from the crystal as relaxed in r²SCAN+D4", "program": "our DFT code", "run_in": "r²SCAN+D4", "as_run": ["Our DFT code strained the relaxed crystal, in r²SCAN+D4."], "in_general": "The cell is strained slightly along each independent direction, its atoms are relaxed, and the elastic constants are read from the stresses, in the ground state's own method and magnetic order. The moduli are Hill's means for a dense polycrystal at 0 K. They say how a perfect crystal gives at first, and nothing of when it yields or breaks. Our DFT code, VASP or ABINIT gives the forces and stresses, and our own scripts fit the constants to them. Outside our DFT code they also relax the atoms, and they correct VASP's stress for its cutoff.", "caveats": ["The ground state's runs didn't search the filling of the open d or f shell, so a state of lower energy, perhaps with a gap, may have been missed."]}, "notes": ["Our DFT code strained the relaxed crystal, in r²SCAN+D4."], "caution": "Some of these results are doubtful; see the notes after them.", "structure": {"origin_choice": 2, "cell": {"a": 7.093, "c": 6.233}, "sites": [["Y", "4a", 0, 0.75, 0.125], ["Cr", "4b", 0, 0.25, 0.375], ["O", "16h", 0, 0.0661, 0.2025]], "relaxed_in": "r²SCAN+D4", "starting_structure": "a measured one from the Crystallography Open Database"}, "values": {"bulk_modulus_in_GPa": null, "shear_modulus_in_GPa": null, "Young's_modulus_in_GPa": null}, "notes_on_the_results": {"notes": ["Stiffness: no reliable result. A strained cell lies 1.5 meV per atom lower than it would if its stress were linear in the strain, so the stresses give no reliable elastic constants. That can happen where a strain lets an open shell's orbitals or spins settle into another state, or where the crystal is near an instability.", "A linear fit to the stresses all the same gives, in GPa, C₁₁ = 230, C₁₂ = 72.8, C₁₃ = 92.5, C₃₃ = 324, C₄₄ = 49.4, C₆₆ = 27.6 (atoms relaxed under strains of about 2%, x along a and y in the plane of a and b). Hill's mean of those gives a bulk modulus of 142 GPa and a shear modulus of 55.1 GPa. These numbers may be far off, and don't count as results."]}, "run_times": {"this_calculation": ["Our DFT code, r²SCAN+D4 relaxation in a fixed cell for the elastic constants, 5 runs (12 atoms, 12×12×12 k-mesh, spin-polarised): from 39 s (2 steps) to 7.1 min (8 steps) on 16 vCPUs, summing to 22 min.", "dftd4, D4 dispersion coefficients under strain (12 atoms): 1 s on 4 vCPUs (Intel Xeon).", "Together these used 5.8 vCPU-hours."]}}